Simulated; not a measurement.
{"formula": "Ca5Te4S", "space_group": "Immm", "property": "band gap under pressure", "method": {"name": "r²SCAN+rVV10, from cells of slightly less and more volume with the shape and atoms relaxed, at 0 K", "program": "dft", "known_error": "In our tests of r²SCAN on nine mostly stiff crystals without moments, the gap's dE/d ln V was on average 1.0 eV from the measured one and its dE/dP 7 meV per GPa, though a soft crystal's error per GPa can be many times that."}, "notes": ["The slopes leave out spin–orbit coupling, which can change them.", "The remaining notes are on the crystal's structure and ground state.", "The gap in r²SCAN+rVV10 is typically 20 to 30% too narrow, by our tests.", "With spin–orbit coupling a gap in r²SCAN+rVV10 is usually too narrow, so it needn't be nearer the real one than the gap without."], "structure": {"cell": {"a": 4.369, "b": 6.245, "c": 22.054}, "sites": [["Ca", "2a", 0, 0, 0], ["Ca", "4i", 0, 0, 0.2027], ["Ca", "4i", 0, 0, 0.4117], ["Te", "4j", 0.5, 0, 0.0993], ["Te", "4j", 0.5, 0, 0.3052], ["S", "2d", 0.5, 0, 0.5]], "relaxed_in": "r²SCAN+rVV10", "starting_structure": "a calculated one from the Alexandria database"}, "values": {"gap_slope_with_pressure_meV_per_GPa": -65.5, "gap_slope_with_log_volume_eV": 2.92, "least_direct_gap_slope_with_log_volume_eV": 2.16, "hydrostatic_bulk_modulus_GPa": 44.5}, "ground_state": {"method": "r²SCAN+rVV10", "program": "dft", "energy_above_hull_meV_per_atom": 41, "band_gap_eV": 1.79, "band_gap_with_spin_orbit_eV": 1.59, "magnetic_order": "none"}, "notes_on_the_results": {"notes": ["With 2% less and more volume (steps of 0.02 in ln V), and the shape and atoms relaxed, the pressure changes by +0.93 and −0.85 GPa, which is a bulk modulus of 44.5 GPa. Each 1% of volume changes a by 0.33%, b by 0.35% and c by 0.33%.", "The r²SCAN+rVV10 gap changes by −60 meV when squeezed and by +57 meV when stretched, so dE/d ln V is 2.92 eV and dE/dP is −65.5 meV per GPa.", "The least direct gap changes by −44 meV when squeezed and by +42 meV when stretched, so its dE/d ln V is 2.16 eV and its dE/dP is −48.6 meV per GPa."]}, "run_times": {"this_property": ["r²SCAN+rVV10 relaxation in a fixed cell, 6 runs (10 atoms, 120 k-points): from 7 s (1 step) to 12 s (3 steps) on 16 vCPUs (AMD EPYC), summing to 61 s.", "r²SCAN+rVV10 single point with band energies, 3 runs (10 atoms, 36 k-points): from 7 s (bands at 32 k-points) to 9 s (bands at 30 k-points) on 4 vCPUs (AMD EPYC), summing to 23 s.", "Together these used 18 vCPU-minutes."]}}